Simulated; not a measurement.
{"formula": "RbCeBeSe4", "space_group": "P2_1/m", "property": "relaxed structure and formation energy", "method": {"name": "r²SCAN+rVV10", "program": "dft", "known_error": "On compounds with a large volume per atom in our tests, it missed measured formation enthalpies by 0.06 eV per atom and volumes by 1.7% on average. Its competing phases and elements may have used any of our builds. Put on one zero, their energies agreed within 0.13 meV per atom in nine of ten, but about one magnetic run in fifty ended in another state."}, "notes": ["A learned potential took the relaxation's first steps, and DFT finished it. No distortion of lower symmetry was looked for, except any that an order of spins or orbitals brings, so the crystal may be unstable against one.", "The hull is built from a list of measured and predicted phases of these elements, in the same method. Most of those were relaxed by a learned potential and then loosely by DFT, which in a few left the potential's cell as it was.", "The states at the Fermi level are averaged over about 0.1 eV.", "A label such as Se1 counts that element's sites, in the structure's order.", "The formation energy is relative to bcc Rb, fcc Ce, hcp Be and trigonal Se.", "Our list of phases has no other structure of this formula, so none was compared.", "r²SCAN leaves the 4f electron of trivalent Ce at the Fermi level, which can make an insulator a metal. A partly filled 4f shell has several states in r²SCAN, and a calculation can end in one that is up to 0.1 eV per atom above the lowest.", "The moment on Ce is the spin alone, without the orbital moment, which opposes the spin and is usually larger."], "caution": "Some of these results are doubtful; see the notes after them.", "values": {"formation_energy_eV_per_atom": -1.385, "energy_above_hull_meV_per_atom": 59, "cohesive_energy_eV_per_atom": 4.22, "band_gap_eV": 0.0, "states_at_fermi_level_per_eV_per_atom": 0.32, "unenhanced_sommerfeld_coefficient_mJ_per_K2_per_mol_of_atoms": 0.75, "density_g_per_cm3": 4.91, "volume_Å3_per_atom": 26.59, "magnetic_order": "ferromagnetic", "kind_of_order_is_decided_in_this_method": false, "net_moment_μB_per_formula_unit": 0.29, "dimensions_of_bonding": 3, "is_polar": false, "nearest_neighbours_Å": {"Be–Se": 2.16, "Ce–Se": 2.79, "Rb–Se": 3.29}, "neighbours": {"Rb": "8 Se at 3.29 to 3.85 Å", "Ce": "8 Se at 2.79 to 3.07 Å", "Be": "4 Se (1 at 2.16, 1 at 2.22 and 2 at 2.29 Å) [BeSe₄, with angles of 79, 107 and 119°]", "Se1": "1 Be at 2.22 Å, 3 Ce (1 at 2.90 and 2 at 3.02 Å) and 1 Rb at 3.85 Å", "Se2": "1 Be at 2.16 Å, 1 Ce at 2.79 Å and 3 Rb (2 at 3.29 and 1 at 3.42 Å)", "Se3": "1 Be at 2.29 Å, 2 Se at 2.83 and 2.91 Å, 2 Ce at 3.04 and 3.07 Å and 2 Rb at 3.54 and 3.56 Å"}, "shortest_distances_of_other_pairs_Å": {"Ce–Be": 3.24, "Rb–Be": 3.94}, "lowest_mixture_of_other_formulas": [{"formula": "RbCe2Se6", "space_group": "Immm", "share_of_atoms": 0.367, "formation_energy_eV_per_atom": -1.583, "structure_is_by_analogy": true}, {"formula": "BeSe", "space_group": "F-43m", "share_of_atoms": 0.286, "formation_energy_eV_per_atom": -0.943, "structure_is_from": "the Materials Project"}, {"formula": "RbCeSe2", "space_group": "R-3m", "share_of_atoms": 0.245, "formation_energy_eV_per_atom": -2.017, "structure_is_from": "the Materials Project"}, {"formula": "Rb2Se3", "space_group": "Cmc2_1", "share_of_atoms": 0.102, "formation_energy_eV_per_atom": -0.967, "structure_is_from": "the Materials Project"}], "energy_above_that_mixture_meV_per_atom": 59}, "structure": {"cell": {"a": 7.071, "b": 5.736, "c": 9.511, "beta": 105.18}, "sites": [["Rb", "2e", 0.2488, 0.25, 0.4547], ["Ce", "2e", 0.2351, 0.25, 0.9432], ["Be", "2e", 0.7612, 0.25, 0.8304], ["Se", "2e", 0.9026, 0.25, 0.0677], ["Se", "2e", 0.9444, 0.25, 0.6808], ["Se", "4f", 0.4971, 0.0037, 0.2098]], "relaxed_in": "r²SCAN+rVV10", "before_relaxation": {"source": "a calculated one from the Alexandria database", "space_group": "P2_1/m", "cell": {"a": 7.139, "b": 5.759, "c": 9.783, "beta": 104.32}, "sites": [["Rb", "2e", 0.2463, 0.25, 0.4576], ["Ce", "2e", 0.2359, 0.25, 0.9453], ["Be", "2e", 0.7635, 0.25, 0.8355], ["Se", "2e", 0.901, 0.25, 0.0657], ["Se", "2e", 0.9494, 0.25, 0.6898], ["Se", "4f", 0.4925, 0.0028, 0.2043]]}}, "notes_on_the_results": {"notes": ["Through its 8 Se, Ce shares edges with 4 Ce and 4 Be, and corners with 2 Ce. Through its 4 Se, Be shares edges with 4 Ce. That count leaves out Rb.", "The magnetic order is undecided, since the lowest states are too close to rank with confidence. DFT often gives a metal weak moments that the real one lacks, so this one's may not be real."]}, "run_times": {"relaxation_and_ground_state": ["The learned potential PET-MAD, first guess at the structure, which DFT may not use (14 atoms): 13 s on 4 vCPUs (AMD EPYC).", "r²SCAN+rVV10 single point (14 atoms, 24 k-points, spin-polarised): 30 s on 4 vCPUs (Intel Xeon).", "r²SCAN+rVV10 single point, 19 runs: from 12 s (14 atoms, 120 k-points, light settings) to 2.8 min (28 atoms, 140 k-points, spin-polarised) on 16 vCPUs, summing to 14 min.", "r²SCAN+rVV10 relaxation, 3 runs (14 atoms, spin-polarised, 6 steps): from 56 s (96 k-points) to 84 s (240 k-points) on 16 vCPUs (Intel Xeon), summing to 3.3 min.", "r²SCAN+rVV10 single point with band energies (14 atoms, 280 k-points, bands at 198 k-points, spin-polarised): 91 s on 16 vCPUs (Intel Xeon).", "Together these used 5.2 vCPU-hours."]}}